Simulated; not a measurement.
{"formula": "La2MgPtO6", "space_group": "P2_1/c", "property": "point defect", "of": {"defect": "Sm on La's site"}, "method": {"name": "DD-RSH-CAM supercell at one k-point, with the atoms held where r²SCAN left them after a search in PBEsol, and corrected for its size, with the 4f electrons of Sm held in the core, as many as Sm³⁺ has", "program": "VASP 6.6.1, with our DFT code for the band gap and the permittivities, and pydefect 0.10.1 for the correction", "known_error": "This sort of defect wasn't checked systematically, but donors' levels deeper than 0.1 eV were 0.4 eV from measured ones on average, and anion vacancies' 0.2 eV; any level at which the 4f shell of Sm gains or loses an electron is missing, and so is any charge that needs one."}, "notes": ["Charges from +2 to −2 were calculated, in a supercell of 80 atoms whose images lie 11.2 Å apart. There, at one mean-value k-point, away from Γ, VASP relaxed 18 defect structures with PBEsol, and then, with r²SCAN, the best at each charge that the defect held. A relaxation stops, often at its first step in the second functional, once it is predicted to gain under 4 meV more in the first or 8 meV in the second, and that gain is counted. One that runs out of steps may have up to 50 meV left. The size correction (after Kumagai and Oba) uses a static permittivity of 18.6 to 19.2 by axis.", "The 4f electrons of Sm are held in the core, so any band edge, level or trapping that they would bring is left out.", "An electron that might trap itself beside it wasn't sought. Only the nearest neighbours are listed, so longer bonds may be left out.", "The remaining notes are on the crystal's structure and ground state.", "In our tests on compounds of Rh, Ir, Pd, Pt or Au with oxygen or a halogen, the gap in r²SCAN was typically 30 to 50% narrower than HSE06's, which may itself be too wide."], "caution": "Some of these results are doubtful; see the notes after them.", "structure": {"cell": {"a": 5.589, "b": 5.642, "c": 9.692, "beta": 125.23}, "sites": [["La", "4e", 0.2589, 0.0414, 0.7498], ["Mg", "2a", 0, 0, 0], ["Pt", "2d", 0.5, 0, 0.5], ["O", "4e", 0.1695, 0.0187, 0.2519], ["O", "4e", 0.2567, 0.7087, 0.0443], ["O", "4e", 0.3372, 0.2129, 0.0446]], "relaxed_in": "r²SCAN", "starting_structure": "a calculated one from the Open Quantum Materials Database"}, "values": {"host_band_gap_eV": 5.04, "stable_charges": null, "transition_levels": [{"charges": "+1/0", "above_valence_band_eV": null, "below_conduction_band_eV": null}, {"charges": "0/-1", "above_valence_band_eV": null, "below_conduction_band_eV": null}, {"charges": "-1/-2", "above_valence_band_eV": null, "below_conduction_band_eV": null}]}, "ground_state": {"method": "r²SCAN", "program": "our DFT code", "energy_above_hull_meV_per_atom": 0, "magnetic_order": "none"}, "notes_on_the_results": {"notes": ["VASP then ran DD-RSH-CAM on five of the defect's structures and on the perfect cell, with the atoms held. Those are the states that were stable in r²SCAN or might become so, and the hybrid hasn't tested any other charge. The valence-band top is the perfect cell's highest level, moved by r²SCAN's step from its k-point to the true top, and the gap of 5.0 eV is DD-RSH-CAM's by our DFT code. These values leave out spin–orbit coupling, which narrows the ground state's gap by 0.09 eV. DD-RSH-CAM's share of exact exchange falls from 100% at short range to 20% at long range, which is the inverse of the crystal's electronic permittivity, and is half way between at 0.3 Å. Where a band edge is made of d levels whose shell isn't full, DD-RSH-CAM's gap can be far too wide: by 1 to 3 eV in the monoxides from MnO to NiO (Liu et al., 2020, J. Phys.: Condens. Matter 32, 015502). In our tests it is 0.7 eV too wide in TiO₂, whose shell is empty, and in LiCoO₂, whose cobalt has no moment, it is 6.5 eV where HSE06 gives 4.2.", "The study in r²SCAN has these doubts. At a charge of −1, but for the move of the conduction-band bottom to HSE06's, electrons are bound hardly more deeply than in the perfect crystal, if at all, and may lie on the host. So that charge isn't counted. A hole traps itself beside it by 0.35 eV, and in the perfect crystal by 0.34 eV, so the defect hardly binds it, and the energy and levels at a charge of +1 aren't counted. Whether a charge more negative than 0 is stable isn't known, since that turns on an energy that this method can't give. The hybrid ran only on its structures, so a level beside a charge of +1 and −1 isn't settled here either.", "As the Fermi level rises through the gap, the defect's charge seems to go from +1 to 0, then −1, then −2. (+1/0) isn't settled, and came out 0.52 eV above the valence-band top and 4.53 eV below the conduction-band bottom. (0/−1) isn't settled, and came out 3.71 eV above the valence-band top and 1.33 eV below the conduction-band bottom. (−1/−2) isn't settled, and came out 4.13 eV above the valence-band top and 0.91 eV below the conduction-band bottom.", "Counting from the valence-band top, the study from r²SCAN's energies, in HSE06's gap of 3.9 eV, has (+1/0) at 0.35 eV; (0/−1) at 3.21 eV; (−1/−2) at 3.52 eV. That puts (+1/0) 3.55 eV, (0/−1) 0.68 eV and (−1/−2) 0.38 eV below HSE06's conduction-band bottom. That study's energy at a charge of +1 isn't plain r²SCAN's, whose self-interaction tends to spread a carrier. The trapped hole's energy is taken from its orbital, as calculated in the same structure without that carrier. Not all of that study's levels are settled.", "At a charge of 0, it has 8 O at 2.35 to 2.77 Å, where La had 8 O at 2.41 to 2.80 Å. At a charge of −1, with one unpaired electron and 61% of the atoms' spin on one Pt, it has 8 O at 2.35 to 2.81 Å, where La had 8 O at 2.41 to 2.80 Å. At a charge of +1, with one unpaired electron and 44% of the atoms' spin on one Pt, it has 8 O at 2.35 to 2.78 Å, where La had 8 O at 2.41 to 2.80 Å. At a charge of −2, it has 8 O at 2.36 to 2.88 Å, where La had 8 O at 2.41 to 2.80 Å.", "With self-interaction taken out, the study in r²SCAN traps a hole 0.35 eV from the valence-band top, at a charge of +1. Methods can differ by half an eV or more on such a carrier, even on one structure."]}, "run_times": {"this_property": ["Our DFT code, r²SCAN DFPT permittivity and Born charges with their ground state (20 atoms, 75 k-points, further k-points of its own for the field's response): 23 s on 16 vCPUs (AMD EPYC).", "Our DFT code, RPA@r²SCAN dielectric matrix at one q-point with its ground state (20 atoms, 2 k-points, 1,041 empty bands, 150 eV screening cutoff): 24 s on 16 vCPUs (AMD EPYC).", "Our DFT code, DD-RSH-CAM single point (20 atoms, 32 k-points): 89 s on 16 vCPUs (AMD EPYC).", "Our DFT code, DD-RSH-CAM's screened stand-in single point with band energies (20 atoms, 32 k-points, bands at 1 k-point): 1.8 min on 16 vCPUs (AMD EPYC).", "Our DFT code, r²SCAN single point (20 atoms, 36 k-points): 13 s on 4 vCPUs (AMD EPYC).", "Our DFT code, HSE06 single point with band energies (20 atoms, 32 k-points, bands at 1 k-point): 1.9 min on 16 vCPUs (AMD EPYC).", "Our DFT code, r²SCAN single point with band energies (20 atoms, 72 k-points, bands at 4 k-points): 22 s on 4 vCPUs (AMD EPYC).", "Our DFT code, r²SCAN DFPT Γ-point phonons, permittivity and Born charges with their ground state (20 atoms, 75 k-points, further k-points of its own for the field's response): 63 s on 16 vCPUs (AMD EPYC).", "pydefect, finite-size charge corrections, 30 runs: 2 to 3 s each on 4 vCPUs (Intel Xeon), summing to 66 s.", "Its runs, timed or not, include those on the perfect crystal, and the semilocal search for the defect's structures."]}}